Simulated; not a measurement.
{"formula": "Sr2PtRuO6", "space_group": "C2/m", "property": "electric field gradients and quadrupole couplings", "method": {"name": "r²SCAN", "program": "dft", "known_error": "In our tests on 74 crystals, none a known magnet or with a U, 83 quadrupole couplings lay typically 10% from the measured ones, but small ones can be far off, and in four salts with nearly degenerate d orbitals Fe's Mössbauer splittings were mostly 1.6 to 3 times too large."}, "notes": ["The gradients are for atoms at rest. Vzz is the tensor's principal value of largest size. A coupling is the size of eQVzz/h, for the isotope's tabulated quadrupole moment Q (Stone, IAEA, INDC(NDS)-0833, 2021). A site's number counts its element's sites in the structure's order.", "Spin–orbit coupling is left out, which can move the gradients at and beside Pt. In our tests it moved some heavy elements' by next to nothing, and Bi's in Bi₂Se₃ by over half.", "The gradients are those of the magnetic state, whose order, uneven filling of the orbitals or slight distortion can give a site a gradient or an asymmetry that the structure's symmetry forbids. Where it makes a site's atoms differ, the largest is given. An NQR line leaves out the hyperfine field of that order, which would split it.", "The remaining notes are on the crystal's structure and ground state.", "Without a U, r²SCAN can turn an insulating oxide or halide with moments into a metal.", "The magnetic orders were compared without spin–orbit coupling, which is strong on Ru, and can change which is lowest.", "r²SCAN can give a metal moments that are too large, or that the real one lacks, and can choose the wrong order."], "caution": "Some of these results are doubtful; see the notes after them.", "structure": {"cell": {"a": 10.792, "b": 5.365, "c": 4.941, "beta": 108.81}, "sites": [["Sr", "4i", 0.2308, 0, 0.7129], ["Pt", "2a", 0, 0, 0], ["Ru", "2d", 0, 0.5, 0.5], ["O", "4i", 0.3267, 0, 0.2339], ["O", "8j", 0.0708, 0.2475, 0.2984]], "relaxed_in": "r²SCAN", "starting_structure": "a calculated one from the Alexandria database"}, "values": {"sites": {"Sr": {"Vzz_1e21_V_per_m2": -6.24, "asymmetry": 0.51, "isotope": "87Sr", "quadrupole_coupling_size_MHz": 46.0, "highest_NQR_line_MHz": 7.5}, "Pt": {"Vzz_1e21_V_per_m2": null}, "Ru": {"Vzz_1e21_V_per_m2": -15.6, "asymmetry": 0.14, "isotope": "101Ru", "quadrupole_coupling_size_MHz": 174, "highest_NQR_line_MHz": 51.8}, "O1": {"Vzz_1e21_V_per_m2": 3.56, "asymmetry": 0.33, "Vzz_axis": "towards a neighbouring Ru", "isotope": "17O", "quadrupole_coupling_size_MHz": 2.21, "highest_NQR_line_MHz": 0.648}, "O2": {"Vzz_1e21_V_per_m2": 9.24, "asymmetry": 0.1, "Vzz_axis": "at 19° to its shortest bond (to Pt)", "isotope": "17O", "quadrupole_coupling_size_MHz": 5.72, "highest_NQR_line_MHz": 1.71}}}, "ground_state": {"method": "r²SCAN", "program": "dft", "energy_above_hull_meV_per_atom": 57, "magnetic_order": "ferrimagnetic", "kind_of_order_is_decided_in_this_method": false}, "notes_on_the_results": {"notes": ["In 10²¹ V/m², Vzz comes out as −13.3 (asymmetry 0.42) at Pt. That isn't given as a value, since it's what is left of large parts that cancel, on which our codes have disagreed.", "By Löwdin's projections, O1's p orbital along the axis of Vzz holds 1.57 electrons, and the two across it 1.66 each on average; O2's p orbital along the axis of Vzz holds 1.50 electrons, and the two across it 1.70 each on average. These counts move charge from anions to cations, so they compare only between sites with like neighbours, and to about 0.03 electron. In our tests such counts followed large changes of a gradient, but not always those of about 10%.", "At Sr and Ru, a coarser mesh of k-points may change the gradient by up to a quarter, or by 0.04 × 10²¹ V/m² where it is small.", "The remaining notes are on the crystal's structure and ground state.", "The magnetic order is undecided, since the lowest states are too close to rank with confidence."]}, "run_times": {"this_property": ["r²SCAN single point with electric field gradients, 2 runs (10 atoms, spin-polarised): 59 s (1,512 k-points) and 1.9 min (3,264 k-points) on 16 vCPUs (AMD EPYC).", "r²SCAN single point (10 atoms, 672 k-points, spin-polarised): 38 s on 16 vCPUs (AMD EPYC).", "Together these used 57 vCPU-minutes."]}}